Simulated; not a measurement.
{"formula": "Be4B", "space_group": "P4/nmm", "property": "the elastic constants, and the bulk, shear and Young's moduli, in a hybrid", "method": {"name": "small strains in a hybrid, starting from the crystal as relaxed in B3LYP", "program": "dft", "run_in": "B3LYP", "as_run": ["The DFT code strained the relaxed crystal in B3LYP. Its stresses are corrected for a coarse k-mesh by runs of r²SCAN. r²SCAN has next to no gap there, so a second coarse mesh checks that correction. With unscreened exchange a metal's shear constants may be further off."], "in_general": "The crystal is strained slightly along each independent direction, in the hybrid that relaxed it and its own magnetic order. Each cell's atoms are relaxed on a coarse k-mesh, and r²SCAN's change of stress on a fine one corrects for that, except in a magnetic or correlated insulator, or where a strain nearly closes r²SCAN's gap. The moduli are Hill's means at 0 K. The DFT code relaxes the crystal and each strained cell's atoms, and gives the stresses. Our own scripts combine them and fit the constants.", "caveats": ["Those differ slightly, which adds to the error of any difference between the runs, and can by itself fail a check."]}, "caution": "Some of these results are doubtful; see the notes after them.", "structure": {"origin_choice": 2, "cell": {"a": 3.342, "c": 6.998}, "sites": [["Be", "2a", 0.75, 0.25, 0], ["Be", "2c", 0.25, 0.25, 0.4777], ["Be", "4f", 0.75, 0.25, 0.3035], ["B", "2c", 0.25, 0.25, 0.1704]], "relaxed_in": "B3LYP", "starting_structure": "a measured one from the Crystallography Open Database"}, "values": {"bulk_modulus_in_GPa": 140, "shear_modulus_in_GPa": 154, "Young's_modulus_in_GPa": 339}, "notes_on_the_results": {"notes": ["The DFT code strained the relaxed crystal in B3LYP. Its stresses are corrected for a coarse k-mesh by runs of r²SCAN. r²SCAN has next to no gap there, so a second coarse mesh checks that correction. With unscreened exchange a metal's shear constants may be further off.", "Elastic constants in GPa (atoms relaxed under strains of about 2%, x along a and y in the plane of a and b): C₁₁ = 381, C₁₂ = −10.7, C₁₃ = 51.9, C₃₃ = 310, C₄₄ = 168, C₆₆ = 122.", "A polycrystal, by Hill's mean: bulk modulus 140 GPa, shear modulus 154 GPa, Young's modulus 339 GPa, Poisson's ratio 0.10.", "With 216 k-points on the coarse mesh in place of 144, the bulk and shear moduli are 140 and 161 GPa, and single strains' stiffnesses move by up to 8%.", "Held at B3LYP's lattice and not its own, and with its atoms relaxed, r²SCAN gives a bulk modulus of 142 GPa and a shear modulus of 161 GPa."], "on_the_method": {"caveats": ["With 216 k-points on the coarse mesh in place of 144, the bulk and shear moduli are 140 and 161 GPa, and single strains' stiffnesses move by up to 8%."]}}, "run_times": {"this_calculation": ["r²SCAN relaxation in a fixed cell for the elastic constants, 5 runs (10 atoms, 2,601 k-points): from 11 s to 17 s (both of those: 5 steps) on 16 vCPUs (AMD EPYC), summing to 70 s.", "B3LYP relaxation in a fixed cell for the elastic constants, 4 runs (10 atoms, 144 k-points, 5 steps): 36 to 52 s each on 16 vCPUs (AMD EPYC), summing to 2.9 min.", "r²SCAN single point for the elastic constants, 8 runs (10 atoms): from 7 s (144 k-points) to 9 s (216 k-points) on 4 vCPUs (Intel Xeon), summing to 64 s.", "r²SCAN single point for the elastic constants, 4 runs (10 atoms, 2,601 k-points): 3 to 14 s each on 16 vCPUs, summing to 32 s.", "B3LYP single point for the elastic constants, 4 runs (10 atoms, 216 k-points): 12 to 19 s each on 16 vCPUs (AMD EPYC), summing to 65 s.", "Together these used 95 vCPU-minutes."]}}